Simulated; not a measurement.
{"fragment": "SiH3SiHSiH3", "formula": "Si3H7", "covered_by": "CH3*, 14 in the cell, or 10.3 a nm²", "face": "C54-TiSi₂(111)", "about": "Part of a network of reactions for the thermal atomic layer deposition of TiSi2 on itself. The slab was cut from the crystal at rev-vdW-DF2's lattice (a = 4.805, b = 8.267, c = 8.541 Å), and is 6.9 Å thick, with its lowest 42% of atoms held and Si outermost. In rev-vdW-DF2 it had the lowest surface energy of 26 endings of 9 low-index faces that aren't polar, each in its smallest cell, at chemical potentials midway between those of the film's equilibria with its two neighbouring solids. In rev-vdW-DF2's tests of this slab with Cl, CO and an adatom, a finer k-mesh than the energies' moved an energy of adsorption by up to 0.01 eV (1.1%), a wider cell (where the site was the same) by 0.006 eV (0.5%), and more held layers by 0.04 eV (3.5%), where the percentages are of those energies' mean size. The film is taken to be this form of the crystal, though it may grow in another, or be amorphous.", "method": "Plane-wave PAW DFT in our DFT code. rev-vdW-DF2 made the structures and vibrations, from starts that learned potentials proposed, and r²SCAN+rVV10, optB88-vdW and RPBE are single points on those structures. optB88-vdW is close kin to rev-vdW-DF2, so their agreement shows little. RPBE has no dispersion, so it binds large fragments too weakly, to the slab and to each other. A star marks what is adsorbed. Energies are electronic, with no zero-point energy unless they say so. PET-MAD ran with D3 dispersion. The slab is Ti24Si48, with its lowest 30 atoms held, in a cell of 1.36 nm² by 27.5 Å, with a dipole correction. Its k-mesh is 2×2 shifted for structures and 3×3 for energies, which are extrapolated from a Gaussian smearing of 0.2 eV. Each energy had a search for lower electronic states. rev-vdW-DF2's also tested for a magnet, and the other methods have spin only where it found one. In a bond or a structure the slab's atoms are marked (s) and the layer's (l), and z is from the slab's highest atom under the layer alone. Atoms count as bonded within 1.22 times the sum of their covalent radii plus 0.1 Å, and hollows of different stacking aren't told apart. Wavenumbers are with the slab held still, so by the reduced mass the stretch of a bond to one of its atoms is too low, by up to about half where that atom is much the lighter. The layer is held still too, so the stretch of a heavy atom's bond to one of its light atoms can be several times too low. The layer's copies are spectators, and whatever the equation names is added to them. Every structure has that same count, which stay whole on the slab but are arranged anew, and its energy is taken against the layer alone, as its own search arranged it, which needn't be the lowest way. What is added can squeeze the spectators into the rest of a small cell, which can cost more than on a wide face at this coverage. Only a metal atom that is added, bare or in a complex, may bond to spectators, and not if one of its ligands is their like. Any other bond to one counts as another species, and so as another step. Whether such a layer would form, or last at a process's temperature, isn't tested here.", "the_layer_alone_in_rev-vdW-DF2": {"copies_by_their_bonds": {"C to 1 Si": 9, "C to 1 Si and 1 Ti; H to 1 Ti": 3, "C to 1 Si and 1 Ti": 1, "C to 1 Si and 2 Ti; H to 1 Ti (×2)": 1}, "it_rebuilds_the_face": "It moves atoms of the slab by up to about 1.6 Å."}, "known_errors": ["Against 9 binding energies of H, O and small molecules on Ru, Rh and Ir, derived from measurements, the mean absolute error was 0.33 eV (29% of the mean size) in rev-vdW-DF2, 0.49 (43%) in r²SCAN+rVV10, 0.33 (29%) in optB88-vdW and 0.29 (25%) in RPBE. In rev-vdW-DF2, all of them were too strong. RPBE's error is mostly that of NH₃ and two alkanes, which it binds too weakly or not at all. In rev-vdW-DF2, 7 differences between them of over 0.2 eV (0.61 on average) were 25% off, and 100% had the right sign. So rev-vdW-DF2 missed our pass mark (0.2 eV and 25%, with differences under 50% off and 85% right in sign). Trends between faces are barely tested. No measured case had a halogen, a precursor or a large ligand, or was on Mo or a compound.", "That check is of clean faces. Among spectators only two values were checked, water's binding among O on Ru and CO's barrier to burning among O on Rh (with 0.44 of a layer, against the measured 0.5), and the mean absolute error was 0.18 eV (20% of the mean size) in rev-vdW-DF2, 0.33 (37%) in r²SCAN+rVV10, 0.18 (21%) in optB88-vdW and 0.27 (30%) in RPBE. These are too few for a pass.", "A lower arrangement may exist. A fragment that is no step's reactant has seldom had such a start.", "Of 161 random states and tops on covered faces, a search twice as long from another seed found one lower by over 0.1 eV for 29 (18%), by 1.12 eV at most, and only a higher one for 25. It found one for 1 of the 2 that had none.", "In 14 random cases with no spin in the narrower cells, VASP's r²SCAN+rVV10 gave the saddles' heights over their two ends within 0.008 eV of this program's on average (1.0% of their mean size), and 0.04 eV at worst."], "search": "The learned potential PET-MAD relaxed 124 starts, and then 64 changes to the lowest. One more had DFT's state on the clean face, held while the spectators settled. Some were set aside, as two spectators came within bonding distance (56 starts); one of the slab's atoms left its site (18 starts); it broke up (4 starts); a spectator broke up (3 starts). Another learned potential relaxed the lowest again. DFT relaxed 6 of the proposed structures.", "reaction": "3 SiH4(g) → SiH3SiHSiH3* + 2.5 H2(g)", "its_energy_eV": {"covered": {"r²SCAN+rVV10": 1.09, "optB88-vdW": 0.88, "RPBE": 1.81, "signs": "agree"}, "clean": {"rev-vdW-DF2": -0.74, "r²SCAN+rVV10": -0.67, "optB88-vdW": -0.7, "RPBE": 0.26}}, "rise_from_the_clean_face_eV": {"r²SCAN+rVV10": 1.75, "optB88-vdW": 1.58, "RPBE": 1.56, "signs": "agree"}, "in_rev-vdW-DF2": {"bonded": "it lies clear of the slab", "bonded_on_the_clean_face": "Si to 1 Si and 1 Ti", "bonds_to_the_slab_Å": "none, and the nearest contact is 4.68 Å", "own_bonds_Å": {"Si1–H2": 1.5, "Si1–H3": 1.5, "Si1–H4": 1.5, "Si1–Si5": 2.35, "Si5–H6": 1.52, "Si5–Si7": 2.35, "Si7–H8": 1.5, "Si7–H9": 1.5, "Si7–H10": 1.5}, "bader_charge_e": -0.32, "bader_charges_e": {"Si1": 1.83, "Si5": 0.62, "Si7": 1.8}, "work_function_eV": {"the_layer_alone": 3.66, "with_it": 4.63}, "moment_of_the_cell_μB": 0.44, "wavenumbers_cm-1": "36 46 56 69 77 102 106 136 154 367 399 413 427 465 506 575 677 841 862 912 918 921 922 2015 2100 2104 2106 2108 2112 2123", "to_the_nearest_spectators_Å": ["H8–H(l) 2.23", "Si5–H(l) 2.69", "Si5–H(l) 2.77"], "structure_Å": "Si1 0.00 0.00 4.90; H2 0.96 1.15 4.84; H3 -0.23 -0.32 6.35; H4 0.71 -1.19 4.31; Si5 -1.94 0.47 3.65; H6 -2.41 1.81 4.17; Si7 -3.56 -1.02 4.47; H8 -4.91 -0.74 3.87; H9 -3.23 -2.43 4.09; H10 -3.75 -1.00 5.95; H(l) -6.29 -0.14 2.22; H(l) -1.51 0.86 1.03; H(l) -1.01 -1.51 1.96"}, "notes": ["SiH3SiHSiH3* is bound differently on the clean face (Si to 1 Si and 1 Ti), so the two faces' values are of unlike states."], "notes_on_the_results": {"doubts": ["SiH3SiHSiH3*, with the layer, moves an atom of the slab by about 1.64 Å, so it doesn't simply lie on the face as that was cut."]}, "run_times": ["a search for a fragment's layers with the learned potential PET-MAD (168 atoms): 6,295 s on 16 vCPUs (AMD EPYC).", "anneals by molecular dynamics, and relaxations with a learned potential, and not DFT (128 atoms): 128 s on one shared H100.", "relaxations with a learned potential, and not DFT, 2 runs (128 to 138 atoms): 2 s each on one shared H100.", "rev-vdW-DF2 relaxation of a slab in our DFT code, 10 runs (128 to 138 atoms): 101 to 605 s each on 16 vCPUs (AMD EPYC, Intel Xeon).", "rev-vdW-DF2 single point on a slab in our DFT code, with a search for lower electronic states, 4 runs (128 to 138 atoms): 39 to 853 s each on 16 vCPUs (AMD EPYC, Intel Xeon).", "a search for a fragment's poses with the learned potential PET-MAD (82 atoms): 476 s on 16 vCPUs (AMD EPYC).", "a search for a fragment's poses among spectators with the learned potential PET-MAD (138 atoms): 2,045 s on 16 vCPUs (Intel Xeon).", "a search for spectators' places around a held fragment with the learned potential PET-MAD (138 atoms): 715 s on 16 vCPUs (AMD EPYC).", "r²SCAN+rVV10 single point on a slab in our DFT code, with a search for lower electronic states (128 atoms): 388 s on 16 vCPUs (Intel Xeon).", "optB88-vdW single point on a slab in our DFT code, with a search for lower electronic states (128 atoms): 56 s on 16 vCPUs (AMD EPYC).", "RPBE single point on a slab in our DFT code, with a search for lower electronic states (128 atoms): 42 s on 16 vCPUs (AMD EPYC).", "rev-vdW-DF2 force constants of an adsorbate by finite differences in our DFT code, 2 runs (138 atoms): 403 to 1,037 s each on 16 vCPUs (AMD EPYC, Intel Xeon).", "r²SCAN+rVV10 single point on a slab in our DFT code, with a search for lower electronic states (138 atoms): 443 s on 32 vCPUs (AMD EPYC).", "optB88-vdW single point on a slab in our DFT code, with a search for lower electronic states (138 atoms): 526 s on 32 vCPUs (Intel Xeon).", "RPBE single point on a slab in our DFT code, with a search for lower electronic states (138 atoms): 430 s on 32 vCPUs (Intel Xeon)."]}